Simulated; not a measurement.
{"formula": "Al17O21N3", "space_group": "P1", "property": "point defect", "of": {"defect": "C on N's site", "site": ["N", "1a", 0.4823, 0.2355, 0.5063]}, "method": {"name": "r²SCAN supercell at one k-point, searched from several starting structures in PBEsol, relaxed in VASP, given its energies by single points in our DFT code, corrected for its size, and set against HSE06's band edges", "program": "VASP 6.6.1 for the supercells' structures, with our DFT code for their energies, our DFT code for the band edges and the permittivity, and pydefect 0.10.1 for the correction", "known_error": "Twenty-four acceptors' levels were 0.26 eV from measured ones on average, and mostly too deep; formation energies were 0.5 eV off for Schottky and Frenkel pairs, nearly all in halides, and a like calculation of neutral oxygen vacancies was 0.8 eV off. All those tests but the oxygen vacancies' had VASP's energies for the supercells, and not our DFT code's. The cells weren't relaxed again in our DFT code, which would usually change the energies only slightly. A capture's relaxation and emission peak are more sensitive to that."}, "notes": ["The remaining notes are on the crystal's structure and ground state.", "The gap in r²SCAN is typically 20 to 30% too narrow, by our tests."], "caution": "Some of these results are doubtful; see the notes after them.", "structure": {"cell": {"a": 5.656, "b": 7.923, "c": 9.643, "alpha": 66.24, "beta": 73, "gamma": 89.6}, "sites": [["Al", "1a", 0, 0, 0], ["Al", "1a", 0.0035, 0.9971, 0.5058], ["Al", "1a", 0.0824, 0.7012, 0.8335], ["Al", "1a", 0.1705, 0.1707, 0.6706], ["Al", "1a", 0.1809, 0.6571, 0.1637], ["Al", "1a", 0.2632, 0.6252, 0.5082], ["Al", "1a", 0.3358, 0.3366, 0.8489], ["Al", "1a", 0.3517, 0.3309, 0.3306], ["Al", "1a", 0.419, 0.0327, 0.1677], ["Al", "1a", 0.5026, 0.9963, 0.5072], ["Al", "1a", 0.5951, 0.9652, 0.8413], ["Al", "1a", 0.6521, 0.6619, 0.6833], ["Al", "1a", 0.6692, 0.6589, 0.1627], ["Al", "1a", 0.744, 0.3687, 0.505], ["Al", "1a", 0.8243, 0.3295, 0.8465], ["Al", "1a", 0.8287, 0.8228, 0.3447], ["Al", "1a", 0.9233, 0.294, 0.1779], ["O", "1a", 0.0096, 0.2475, 0.0021], ["O", "1a", 0.0145, 0.2391, 0.5029], ["O", "1a", 0.1456, 0.904, 0.1723], ["O", "1a", 0.1682, 0.4164, 0.1891], ["O", "1a", 0.1678, 0.4046, 0.6833], ["O", "1a", 0.1694, 0.9242, 0.6612], ["O", "1a", 0.3206, 0.089, 0.843], ["O", "1a", 0.3272, 0.0814, 0.3427], ["O", "1a", 0.338, 0.5754, 0.8327], ["O", "1a", 0.3429, 0.5828, 0.3256], ["O", "1a", 0.4944, 0.7577, 0.0202], ["O", "1a", 0.504, 0.2407, 0.9958], ["O", "1a", 0.6619, 0.4175, 0.6837], ["O", "1a", 0.6679, 0.4205, 0.1813], ["O", "1a", 0.6804, 0.9111, 0.6662], ["O", "1a", 0.6897, 0.9046, 0.1726], ["O", "1a", 0.8415, 0.0676, 0.3468], ["O", "1a", 0.8399, 0.5764, 0.8219], ["O", "1a", 0.8477, 0.5951, 0.326], ["O", "1a", 0.9982, 0.7589, 0.5003], ["O", "1a", 1.0001, 0.7455, 0.0138], ["N", "1a", 0.4823, 0.2355, 0.5063], ["N", "1a", 0.5239, 0.7585, 0.506], ["N", "1a", 0.8615, 0.0944, 0.8359]], "relaxed_in": "r²SCAN", "starting_structure": "a calculated one from the Materials Project"}, "values": {"host_band_gap_eV": 5.87, "stable_charges": [3, 2, 1, 0, -1], "transition_levels": [{"charges": "+3/+2", "above_valence_band_eV": 0.14, "below_conduction_band_eV": 5.73}, {"charges": "+2/+1", "above_valence_band_eV": 1.25, "below_conduction_band_eV": 4.61}, {"charges": "+1/0", "above_valence_band_eV": 1.44, "below_conduction_band_eV": 4.43}, {"charges": "0/-1", "above_valence_band_eV": 3.05, "below_conduction_band_eV": 2.82}], "formation_energy_with_fermi_level_at_valence_band_top_eV": {"+3": -0.63, "+2": -0.48, "+1": null, "0": 2.21, "-1": 5.26}, "formation_energy_with_fermi_level_in_mid_gap_eV": 2.21, "growth_for_these_energies": {"favours_the_defect": "most", "chemical_potentials_from_elements_at_0_K_eV": {"C": 0.0, "N": -2.86}, "in_equilibrium_with": ["the phases into which the crystal would decompose, in its place", "elemental C", "solid AlN from the Materials Project", "solid Al₂O₃ from the Materials Project", "solid Al₄CO₄ from the Materials Project"]}, "unpaired_electrons": {"+3": 0, "+2": 1, "+1": null, "0": 1, "-1": 0}, "capture_of_a_carrier": {"charge_before": -1, "captures": "hole", "zero_phonon_line_eV": 3.05, "relaxation_energy_eV": 1.27, "mean_phonon_energy_meV": 80, "huang_rhys_factor": 15.8, "classical_barrier_to_nonradiative_capture_eV": 0.63, "emission_peak_if_radiative_eV": 1.79, "emission_width_at_300_K_eV": 0.78}}, "ground_state": {"method": "r²SCAN", "program": "our DFT code", "energy_above_hull_meV_per_atom": 52, "magnetic_order": "none"}, "notes_on_the_results": {"notes": ["Charges from +3 to −1 were calculated, in a supercell of 82 atoms whose images lie 9.6 Å apart. There, at one mean-value k-point, away from Γ, VASP relaxed 18 defect structures with PBEsol, and then, with r²SCAN, the best at each charge that the defect held. A relaxation stops, often at its first step in the second functional, once it is predicted to gain under 4 meV more in the first or 8 meV in the second, and that gain is counted. One that runs out of steps may have up to 50 meV left. The size correction (after Kumagai and Oba) uses a static permittivity of 8.9 to 9.5 by axis. Of three sites it is on the one that is lowest at a charge of −1, by 0.13 and 0.32 eV in PBEsol. Its other charges were started only there, and on another site its levels may differ.", "Aligned by the mean electrostatic potential, HSE06's valence-band top lies 0.80 eV below r²SCAN's, and its conduction-band bottom 0.07 eV above r²SCAN's, whose gap is 4.99 eV with the supercell's settings. Unless it is said below, a deep level stays put while those edges move, so its depth changes by that edge's shift.", "The formation energies and levels are from single points in our DFT code with r²SCAN, at the same k-point, on the structures that VASP relaxed: the perfect cell's and the defect's at charges of +3, +2, +1, 0 and −1. The elements' energies are our DFT code's too, as the chemical potentials are. The structures, the spins, the orbitals that decide which states count and the relaxation that follows a capture are VASP's. So are r²SCAN's own gap and band edges above, and the energy by which the perfect crystal traps a carrier, which therefore compares only roughly with the energies here.", "At a charge of −1, it has 4 Al at 1.83 to 1.92 Å, where N had 4 Al at 1.82 to 1.92 Å. At a charge of 0, with one unpaired electron and 59% of the atoms' spin on one C, it has 4 Al at 1.87 to 2.01 Å, where N had 4 Al at 1.82 to 1.92 Å. At a charge of +1, it has 4 Al at 1.89 to 2.31 Å and 1 O at 1.90 Å, where N had 4 Al at 1.82 to 1.92 Å, and lies 0.4 Å off the site. At a charge of +2, with one unpaired electron and 69% of the atoms' spin on one C, it has 1 O at 1.60 Å and 2 Al at 1.93 to 2.02 Å, where N had 4 Al at 1.82 to 1.92 Å (of which 2 Al are now 2.15 to 2.65 Å away), and lies 0.6 Å off the site. At a charge of +3, it has 2 O at 1.55 to 1.59 Å and 1 Al at 1.98 Å, where N had 4 Al at 1.82 to 1.92 Å (of which 3 Al are now 2.13 to 3.16 Å away), and lies 1.1 Å off the site.", "These energies put the crystal 52 meV per atom above its competing phases of other formulas, so it is taken as level with them, which narrows the chemical potentials' range or fixes them.", "At a charge of −1 the defect can capture a hole from the valence-band top, which frees 3.05 eV. The atoms then move, by 1.4 amu^½ Å in mass-weighted distance, and give 1.27 eV to phonons, so the emission peaks at 1.79 eV. Of that relaxation, 0.45 eV is the correction for the cell's size, mostly for the ions' polarisation beyond it. The motion and its forces are only those within the cell. By the forces that set off that motion, the phonons' mean energy is 80 meV, and so the Huang–Rhys factor is 16. That makes the band 0.75 eV wide at half its height in the cold, and 0.78 eV at 300 K. The two states' parabolas cross 0.63 eV up, which is the classical barrier to capture without light. Any error in HSE06's gap passes into these energies. Stiff modes rule the phonons' mean energy, so the Huang–Rhys factor is a lower bound. The hole is taken from its band's edge, though by this method it first traps itself in this crystal, by 1.18 eV, which would lower the zero-phonon line by as much. In our tests in GaN, this method's emission peaks were 0.15 to 0.9 eV too low.", "That near the valence-band top, and at so high a charge, (+3/+2) may not lie in the gap at all, given the error of the correction for the cell's size.", "N₂ and O₂ are taken as no richer than at 1000 K and 1 bar, and all else is at 0 K. With the Fermi level near enough to the valence-band top, or less than 0.60 eV below the conduction-band bottom, its energy is below zero, so it would form until it had pushed the Fermi level back. No growth is in equilibrium with so unstable a crystal. Its own atoms' chemical potentials are on average 0.05 eV higher than those that are used, and one element's may be many times that, which would shift the formation energies, but not the levels.", "The size correction reaches 2.1 eV, so the energy at a charge of +3 is less sure. The level (+3/+2) lies inside r²SCAN's own valence band, and would leave the gap if it moved with that edge to HSE06's. By this method, the last hole at a charge of +3 and +2 is bound hardly more deeply, if at all, than one that traps itself in the perfect crystal, which gains 1.18 eV with its self-interaction avoided. So it may belong or pass to the host, and those charges may not be stable. The charge +1 came out stable by no more than this method's error, so it may not be stable at all. Only the nearest neighbours are listed, so longer bonds may be left out. HSE06 often makes so wide a gap too narrow, by a few tenths of an eV or, in the widest, by over 2 eV, so levels may lie further from one edge or both than is given, and one just inside the true gap may be missed. The edges' error also passes into the formation energies of charged states, and of those with a shallow or localised carrier.", "With two or more holes, this defect may have a lower structure than the search found, since the atoms around it can then bond or move in more ways than were tried. So the values that this is likeliest to change aren't given, and the others are for the structures that were found."]}, "run_times": {"this_property": ["Our DFT code, r²SCAN single point (41 atoms, 36 k-points): 31 s on 4 vCPUs (Intel Xeon 6975P-C).", "Our DFT code, HSE06 single point with band energies (41 atoms, 16 k-points, bands at 2 k-points): 3.2 min on 16 vCPUs (AMD EPYC).", "Our DFT code, r²SCAN single point with band energies (41 atoms, 54 k-points, bands at 4 k-points): 38 s on 4 vCPUs (AMD EPYC 9R45).", "Our DFT code, r²SCAN DFPT Γ-point phonons, permittivity and Born charges with their ground state (41 atoms, 36 k-points, further k-points of its own for the field's response): 2.4 min on 16 vCPUs (AMD EPYC).", "pydefect, finite-size charge corrections, 20 runs: 2 to 3 s each on 4 vCPUs, summing to 49 s.", "Our DFT code, r²SCAN single point, 6 runs (82 atoms, 1 k-point): from 14 s (charged cell) to 59 s (spin-polarised) on 4 vCPUs (Intel Xeon), summing to 3.6 min.", "Its runs, timed or not, include those on the perfect crystal, and any on an element, but not those behind its hull of competing phases."]}}